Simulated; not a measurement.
{"formula": "Rh4Pt3Cu", "space_group": "C2/m", "property": "plasma frequency and Fermi velocity", "method": {"name": "r²SCAN", "program": "The DFT code and BoltzTraP2 26.3.1", "known_error": "In our tests on 28 metals, its plasma frequencies missed the measured ones by 13% in the median and were mostly too high, most of all in the magnets Fe and FeSn, at 1.7 and 2.6 times the measured."}, "notes": ["BoltzTraP2 interpolated the bands from 12751 irreducible k-points. The sums over the Fermi surface are at 300 K, without spin–orbit coupling. The plasma frequency is Drude's, unscreened. All electrons are taken to have one mean free path λ, which isn't calculated. Correlations that make electrons heavier are left out."], "structure": {"cell": {"a": 8.531, "b": 3.851, "c": 7.67, "beta": 116.61}, "sites": [["Rh", "4i", 0.248, 0, 0.8702], ["Rh", "4i", 0.2487, 0, 0.3785], ["Pt", "2a", 0, 0, 0], ["Pt", "4i", 0.4988, 0, 0.2568], ["Cu", "2c", 0, 0, 0.5]], "relaxed_in": "r²SCAN", "starting_structure": "a calculated one from the Alexandria database"}, "values": {"plasma_frequency_eV": 4.07, "rms_fermi_velocity_1e5_m_per_s": 2.73, "resistivity_times_mean_free_path_1e-16_ohm_m2": 8.92, "lowest_plasma_frequency_eV": 3.64, "highest_plasma_frequency_eV": 4.33, "resistivity_times_mean_free_path_along_best_axis_1e-16_ohm_m2": 8.1, "resistivity_times_mean_free_path_along_worst_axis_1e-16_ohm_m2": 10.6}, "ground_state": {"method": "r²SCAN", "program": "dft", "energy_above_hull_meV_per_atom": 56, "magnetic_order": "none"}, "notes_on_the_results": {"notes": ["The plasma frequency is 4.33 eV along b, 4.21 at 11° from [10−1] and 3.64 at 4° from [101], with a root mean square of 4.07. On their own k-mesh, these sums have 1.20 states per eV and atom at the Fermi level.", "The resistivity times λ is 8.10 × 10⁻¹⁶ Ω m² along b, 8.46 at 4° from [10−1] and 10.6 at 3° from [101], with a harmonic mean of 8.92."]}, "run_times": {"this_property": ["r²SCAN single point with band energies, 24 runs (8 atoms, 400 k-points): from 11 s (bands at 518 k-points) to 23 s (bands at 1,062 k-points) on 16 vCPUs, summing to 6.6 min.", "BoltzTraP2, band interpolation and Boltzmann transport, 3 runs (8 atoms, 10 bands): from 4 s (518 irreducible k-points) to 13 s (1,440 irreducible k-points) on 4 vCPUs (AMD EPYC), summing to 22 s.", "BoltzTraP2, band interpolation and Boltzmann transport, 2 runs (8 atoms, 10 bands): 55 s (4,437 irreducible k-points) and 8.7 min (12,751 irreducible k-points) on 32 vCPUs (Intel Xeon).", "Together these used 6.9 vCPU-hours."]}}